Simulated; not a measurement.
{"material": "YIn₃ on Si(111)", "family": "metallic compounds on silicon and germanium", "design": {"semiconductor": "Si", "face": "(111)", "contact": "YIn3"}, "name": "YIn₃ on Si(111)", "semiconductor": "Si", "semiconductor_face": "(111)", "contact": "YIn3", "contact_structure": "relaxed from COD 1539399", "contact_space_group": "Pm-3m", "spin": "none, so any magnetic order is left out", "terminating_element": null, "segregated_element": null, "method": "Periodic cells of alternating semiconductor and contact, each with two interfaces and its own orientation of the contact, which takes the strain. The learned potential PET-MAD chose each cell's endings and arrangement. Our DFT code then relaxed all but the semiconductor's middle in r²SCAN (PAW, 480 eV). A barrier joins r²SCAN's Fermi level to the bulk's HSE06 band edges through the electrostatic potential in that middle, with spin–orbit coupling in the valence edge. It and the interface energy are means of the cell's two interfaces. The interface energy is against the bulk semiconductor and the strained contact, whose strain energy is the learned potential's, at the chemical potentials given, which are in the middle of any range that is left free, and against the pure element for any added atoms. That with no reservoir has each cell at the potentials that favour it least, of those that the two crystals allow. A relaxation has settled once its forces are under 0.12 eV/Å and the next step promises under 0.03 eV, or once they are under 0.35 eV/Å and two steps have gained under 0.03 eV.", "check_against_measurements": {"summary": "This method failed its comparison with measurements on such contacts. Against published barriers of 12 compound contacts on Si and Ge, half of them sputtered nitrides and most with one reading, it was 0.30 eV off (root mean square). The difference between two contacts was 0.36 eV off, which is worse than the 0.26 eV of predicting none, and had the right sign in only 7 of 18 pairs that differ by 0.2 eV or more. Three of the nitrides, including the worst miss, had an amorphous layer at the interface, which the calculation lacks, but it fails without them too. SiGe and interface energies are unchecked. So these values are this method's, and aren't known to be a real contact's.", "properties": {}}, "notes": ["every interface is clean and at 0 K; the search lets the outer 3 to 4 Å of each crystal mix, which for a reactive metal can take up most or all of the contact, as that may be only 11 Å thick", "the search is short and can miss the lowest arrangement, and the barriers have no image lowering or band bending", "the k-mesh is shifted to leave out the zone's centre, so states at a band's very edge aren't sampled; a negative barrier means that the Fermi level lies in the band, and its size is rough", "VASP supplied the band edges' small steps from the k-mesh to the true extrema, and the spin–orbit shift"], "electron_barrier_eV": 0.26, "hole_barrier_eV": 0.86, "hse06_band_gap_eV": 1.12, "interface_energy_J_per_m2": 0.48, "interface_energy_with_no_reservoir_J_per_m2": 1.12, "values_are": "means over the cells", "cells_without_a_result": 0, "barrier_standard_error_eV": 0.1, "barrier_standard_error_is": "from the 0.14 eV by which such a contact's cells usually scatter", "chemical_potentials_against_the_elements_eV": {"Si": 0.0, "Y": -1.08, "In": -0.36}, "cells": [{"contact_face": "(111)", "contact_strains_percent": [2.1, 2.1], "area_angstrom2": 38.4, "formula": "In16Si48Y8", "electron_barrier_eV": 0.24, "hole_barrier_eV": 0.88, "interface_energy_J_per_m2": 0.54, "k_mesh": [6, 6, 1], "largest_force_eV_per_angstrom": 0.091, "relaxation_settled": true, "thickest_mixed_layer_angstrom": 0.0, "contact_atoms": 24, "contact_atoms_over_3.6_angstrom_from_the_semiconductors": 16, "structure_from_the_learned_potential": {"lattice_angstrom": [[0.0, 6.662, 0.0], [-5.77, -3.331, 0.0], [1.893, 3.817, 40.895]], "species": ["In", "Y", "In", "In", "In", "In", "Y", "Y", "Si", "Si", "Si", "Si", "Si", "Si", "Si", "Si", "Si", "Si", "Si", "Si", "Si", "Si", "Si", "Si", "Si", "Si", "Si", "Si", "Si", "Si", "Si", "Si", "Si", "Si", "Si", "Si", "Si", "Si", "Si", "Si", "Si", "Si", "Si", "Si", "Si", "Si", "Si", "Si", "Si", "Si", "Si", "Si", "Si", "Si", "Si", "Si", "Y", "Y", "In", "In", "In", "In", "Y", "In", "In", "In", "Y", "In", "In", "In", "Y", "In"], "cartesian_positions_angstrom": [[-1.28, 1.363, -16.58], [-4.25, -0.216, -16.593], [-1.45, 4.77, -16.449], [-4.154, 3.122, -16.38], [-0.487, 3.067, -14.029], [-3.274, 1.405, -14.006], [-0.44, 6.399, -13.833], [-3.361, 4.723, -13.428], [-5.733, -1.126, -11.474], [-3.829, 2.25, -11.464], [-1.794, 5.618, -11.327], [-3.796, 0.006, -10.639], [-1.881, 3.359, -10.638], [-5.681, 3.373, -10.539], [-3.856, -0.006, -8.264], [-1.93, 3.322, -8.266], [-5.759, 3.333, -8.196], [-1.935, 1.108, -7.467], [-0.006, 4.428, -7.466], [-3.834, 4.445, -7.457], [-1.923, 1.11, -5.104], [-3.846, -2.221, -5.104], [0.0, 4.442, -5.104], [0.0, 2.221, -4.318], [-1.923, -1.11, -4.318], [-3.846, 2.221, -4.318], [0.0, 2.221, -1.963], [-1.923, -1.11, -1.963], [-3.846, 2.221, -1.963], [-3.846, 0.0, -1.178], [0.0, 6.662, -1.178], [-1.923, 3.331, -1.178], [-3.846, 0.0, 1.178], [0.0, 6.662, 1.178], [-1.923, 3.331, 1.178], [-1.923, 1.11, 1.963], [-3.846, -2.221, 1.963], [0.0, 4.442, 1.963], [-1.923, 1.11, 4.318], [-3.846, -2.221, 4.318], [0.0, 4.442, 4.318], [0.0, 2.221, 5.104], [-1.923, -1.11, 5.104], [-3.846, 2.221, 5.104], [-3.847, 2.216, 7.458], [-0.018, 2.232, 7.468], [-1.949, -1.109, 7.466], [-5.773, 3.324, 8.193], [-3.869, 0.005, 8.261], [-1.942, 3.339, 8.262], [-5.707, 3.286, 10.54], [-3.819, -0.013, 10.636], [-1.909, 3.301, 10.64], [-1.82, 1.04, 11.324], [-5.753, 1.118, 11.464], [-3.86, 4.412, 11.471], [-3.376, 1.958, 13.426], [-0.466, 0.26, 13.835], [-0.433, 3.551, 14.008], [-3.383, -1.364, 14.023], [-5.164, 1.848, 16.394], [-2.409, 0.325, 16.422], [-2.331, 3.59, 16.585], [-5.246, -1.533, 16.585], [-4.251, 3.567, 19.174], [-1.341, 5.301, 19.091], [-4.264, 0.23, 19.12], [-1.395, 1.9, 19.15], [-0.463, 3.563, 21.711], [-3.31, 1.895, 21.748], [-0.429, 0.231, 21.772], [-3.346, -1.363, 21.793]]}, "structure_relaxed_in_r2scan": {"lattice_angstrom": [[0.0, 6.662, 0.0], [-5.77, -3.331, 0.0], [1.841, 3.771, 40.885]], "species": ["In", "Y", "In", "In", "In", "In", "Y", "Y", "Si", "Si", "Si", "Si", "Si", "Si", "Si", "Si", "Si", "Si", "Si", "Si", "Si", "Si", "Si", "Si", "Si", "Si", "Si", "Si", "Si", "Si", "Si", "Si", "Si", "Si", "Si", "Si", "Si", "Si", "Si", "Si", "Si", "Si", "Si", "Si", "Si", "Si", "Si", "Si", "Si", "Si", "Si", "Si", "Si", "Si", "Si", "Si", "Y", "Y", "In", "In", "In", "In", "Y", "In", "In", "In", "Y", "In", "In", "In", "Y", "In"], "cartesian_positions_angstrom": [[-1.339, 1.424, -16.587], [-4.244, -0.184, -16.581], [-1.414, 4.81, -16.473], [-4.169, 3.165, -16.365], [-0.535, 3.085, -14.049], [-3.267, 1.382, -14.009], [-0.45, 6.397, -13.873], [-3.374, 4.739, -13.464], [-5.727, -1.14, -11.49], [-3.83, 2.239, -11.475], [-1.801, 5.602, -11.348], [-3.795, 0.005, -10.636], [-1.863, 3.333, -10.637], [-5.677, 3.367, -10.536], [-3.861, -0.014, -8.265], [-1.935, 3.314, -8.266], [-5.77, 3.323, -8.19], [-1.937, 1.1, -7.463], [-0.006, 4.417, -7.463], [-3.838, 4.434, -7.456], [-1.923, 1.11, -5.104], [-3.846, -2.221, -5.104], [0.0, 4.442, -5.104], [0.0, 2.221, -4.318], [-1.923, -1.11, -4.318], [-3.846, 2.221, -4.318], [0.0, 2.221, -1.963], [-1.923, -1.11, -1.963], [-3.846, 2.221, -1.963], [-3.846, 0.0, -1.178], [0.0, 6.662, -1.178], [-1.923, 3.331, -1.178], [-3.846, 0.0, 1.178], [0.0, 6.662, 1.178], [-1.923, 3.331, 1.178], [-1.923, 1.11, 1.963], [-3.846, -2.221, 1.963], [0.0, 4.442, 1.963], [-1.923, 1.11, 4.318], [-3.846, -2.221, 4.318], [0.0, 4.442, 4.318], [0.0, 2.221, 5.104], [-1.923, -1.11, 5.104], [-3.846, 2.221, 5.104], [-3.837, 2.213, 7.457], [-0.008, 2.231, 7.461], [-1.937, -1.112, 7.464], [-5.758, 3.324, 8.187], [-3.856, -0.003, 8.262], [-1.924, 3.334, 8.262], [-5.672, 3.277, 10.53], [-3.808, -0.037, 10.628], [-1.872, 3.309, 10.631], [-1.794, 1.029, 11.334], [-5.727, 1.113, 11.477], [-3.825, 4.402, 11.468], [-3.376, 1.968, 13.39], [-0.458, 0.265, 13.881], [-0.433, 3.528, 14.036], [-3.438, -1.323, 14.038], [-5.131, 1.889, 16.386], [-2.367, 0.364, 16.438], [-2.358, 3.631, 16.594], [-5.262, -1.478, 16.611], [-4.231, 3.571, 19.192], [-1.35, 5.308, 19.075], [-4.286, 0.246, 19.131], [-1.422, 1.93, 19.162], [-0.524, 3.535, 21.711], [-3.32, 1.85, 21.782], [-0.441, 0.207, 21.755], [-3.347, -1.387, 21.778]]}}, {"contact_face": "(100)", "contact_strains_percent": [2.1, -1.7], "area_angstrom2": 64.1, "formula": "In27Si80Y14", "electron_barrier_eV": 0.28, "hole_barrier_eV": 0.84, "interface_energy_J_per_m2": 0.42, "k_mesh": [4, 4, 1], "largest_force_eV_per_angstrom": 0.061, "relaxation_settled": true, "thickest_mixed_layer_angstrom": 0.0, "contact_atoms": 41, "contact_atoms_over_3.6_angstrom_from_the_semiconductors": 30, "structure_from_the_learned_potential": {"lattice_angstrom": [[0.0, 6.662, 0.0], [-9.616, -3.331, 0.0], [-2.125, -3.409, 41.297]], "species": ["In", "In", "In", "In", "In", "In", "In", "Y", "Y", "Y", "Y", "Si", "Si", "Si", "Si", "Si", "Si", "Si", "Si", "Si", "Si", "Si", "Si", "Si", "Si", "Si", "Si", "Si", "Si", "Si", "Si", "Si", "Si", "Si", "Si", "Si", "Si", "Si", "Si", "Si", "Si", "Si", "Si", "Si", "Si", "Si", "Si", "Si", "Si", "Si", "Si", "Si", "Si", "Si", "Si", "Si", "Si", "Si", "Si", "Si", "Si", "Si", "Si", "Si", "Si", "Si", "Si", "Si", "Si", "Si", "Si", "Si", "Si", "Si", "Si", "Si", "Si", "Si", "Si", "Si", "Si", "Si", "Si", "Si", "Si", "Si", "Si", "Si", "Si", "Si", "Si", "Y", "Y", "Y", "Y", "In", "In", "In", "In", "In", "In", "In", "In", "In", "In", "In", "Y", "Y", "Y", "In", "In", "In", "In", "In", "In", "In", "In", "In", "Y", "Y", "Y"], "cartesian_positions_angstrom": [[-0.705, 1.678, -16.084], [-0.662, 4.859, -16.008], [-7.167, -1.804, -15.997], [-7.14, 1.749, -15.997], [-4.072, 1.738, -15.951], [-4.023, 4.846, -15.94], [-2.792, -0.06, -13.915], [-9.24, 3.342, -13.659], [-2.048, 3.237, -13.657], [-5.693, 3.398, -13.488], [-7.785, -0.024, -13.476], [-5.78, -1.095, -11.514], [-0.015, 2.202, -11.513], [-3.837, 2.226, -11.497], [-1.909, 5.545, -11.491], [-7.629, 2.208, -11.456], [-3.858, 0.005, -10.639], [-9.588, 3.315, -10.622], [-1.925, 3.317, -10.6], [-7.695, -0.025, -10.556], [-5.737, 3.362, -10.544], [-3.838, 0.001, -8.276], [-9.613, 3.334, -8.258], [-1.915, 3.332, -8.245], [-7.692, 0.003, -8.219], [-5.755, 3.332, -8.211], [-1.923, 1.107, -7.472], [-5.753, 1.103, -7.463], [-7.691, -2.225, -7.462], [-3.831, 4.455, -7.463], [-9.616, 1.118, -7.464], [-7.693, -2.221, -5.104], [-3.846, 4.442, -5.104], [-5.77, 1.11, -5.104], [0.0, 4.442, -5.104], [-1.923, 1.11, -5.104], [-5.77, -1.11, -4.318], [-1.923, 5.552, -4.318], [-3.846, 2.221, -4.318], [-7.693, 2.221, -4.318], [0.0, 2.221, -4.318], [-5.77, -1.11, -1.963], [-1.923, 5.552, -1.963], [-3.846, 2.221, -1.963], [-7.693, 2.221, -1.963], [0.0, 2.221, -1.963], [-3.846, 0.0, -1.178], [0.0, 6.662, -1.178], [-1.923, 3.331, -1.178], [-5.77, 3.331, -1.178], [-7.693, 0.0, -1.178], [-3.846, 0.0, 1.178], [0.0, 6.662, 1.178], [-1.923, 3.331, 1.178], [-5.77, 3.331, 1.178], [-7.693, 0.0, 1.178], [-1.923, 1.11, 1.963], [-7.693, -2.221, 1.963], [0.0, 4.442, 1.963], [-3.846, 4.442, 1.963], [-5.77, 1.11, 1.963], [-1.923, 1.11, 4.318], [-7.693, -2.221, 4.318], [0.0, 4.442, 4.318], [-3.846, 4.442, 4.318], [-5.77, 1.11, 4.318], [0.0, 2.221, 5.104], [-5.77, -1.11, 5.104], [-7.693, 2.221, 5.104], [-1.923, 5.552, 5.104], [-3.846, 2.221, 5.104], [-7.699, 2.236, 7.448], [-5.761, -1.131, 7.458], [-0.021, 2.202, 7.458], [-1.937, 5.553, 7.474], [-3.842, 2.219, 7.474], [-7.699, -0.002, 8.143], [-0.014, 6.647, 8.254], [-5.767, 3.313, 8.254], [-1.919, 3.337, 8.277], [-3.864, 0.004, 8.277], [-7.707, 0.016, 10.452], [-5.77, 3.34, 10.613], [-0.029, 0.008, 10.614], [-1.894, 3.389, 10.653], [-3.907, 0.058, 10.653], [-7.708, -2.172, 11.276], [-1.96, 1.142, 11.49], [-3.841, 4.473, 11.489], [-9.52, 1.129, 11.496], [-5.895, 1.13, 11.495], [-7.709, -0.317, 13.449], [-7.707, 2.91, 13.671], [-1.548, 3.387, 13.696], [-4.247, 0.06, 13.694], [-4.597, 3.386, 13.913], [-1.199, 0.056, 13.917], [-6.164, -1.766, 15.959], [-9.241, -1.77, 15.964], [-9.271, 1.363, 16.003], [-6.139, 1.36, 16.001], [-2.887, 1.598, 16.102], [-2.906, 4.928, 16.102], [-4.52, 3.216, 18.297], [-1.275, -0.116, 18.302], [-7.698, -0.15, 18.405], [-4.5, -0.125, 18.374], [-1.287, 3.204, 18.371], [-7.699, 3.162, 18.305], [-2.901, 1.547, 20.64], [-9.305, 1.556, 20.641], [-6.088, -1.841, 20.657], [-6.086, 1.565, 20.66], [-2.902, 4.87, 20.643], [-9.296, -1.829, 20.64], [-4.511, 3.197, 23.131], [-1.257, -0.125, 22.994], [-7.716, -0.132, 22.952], [-4.479, -0.124, 22.907], [-1.317, 3.198, 22.881], [-7.688, 3.197, 22.962]]}, "structure_relaxed_in_r2scan": {"lattice_angstrom": [[0.0, 6.662, 0.0], [-9.616, -3.331, 0.0], [-2.124, -3.423, 41.255]], "species": ["In", "In", "In", "In", "In", "In", "In", "Y", "Y", "Y", "Y", "Si", "Si", "Si", "Si", "Si", "Si", "Si", "Si", "Si", "Si", "Si", "Si", "Si", "Si", "Si", "Si", "Si", "Si", "Si", "Si", "Si", "Si", "Si", "Si", "Si", "Si", "Si", "Si", "Si", "Si", "Si", "Si", "Si", "Si", "Si", "Si", "Si", "Si", "Si", "Si", "Si", "Si", "Si", "Si", "Si", "Si", "Si", "Si", "Si", "Si", "Si", "Si", "Si", "Si", "Si", "Si", "Si", "Si", "Si", "Si", "Si", "Si", "Si", "Si", "Si", "Si", "Si", "Si", "Si", "Si", "Si", "Si", "Si", "Si", "Si", "Si", "Si", "Si", "Si", "Si", "Y", "Y", "Y", "Y", "In", "In", "In", "In", "In", "In", "In", "In", "In", "In", "In", "Y", "Y", "Y", "In", "In", "In", "In", "In", "In", "In", "In", "In", "Y", "Y", "Y"], "cartesian_positions_angstrom": [[-0.672, 1.699, -16.06], [-0.677, 4.892, -16.019], [-7.167, -1.816, -15.972], [-7.172, 1.753, -15.966], [-4.064, 1.758, -15.939], [-4.045, 4.87, -15.934], [-2.82, -0.061, -13.923], [-9.28, 3.338, -13.637], [-2.02, 3.226, -13.651], [-5.693, 3.371, -13.48], [-7.795, -0.035, -13.472], [-5.78, -1.096, -11.499], [-0.01, 2.212, -11.496], [-3.842, 2.224, -11.473], [-1.908, 5.537, -11.504], [-7.643, 2.23, -11.438], [-3.85, -0.006, -10.644], [-9.604, 3.317, -10.608], [-1.93, 3.313, -10.596], [-7.692, -0.016, -10.555], [-5.739, 3.359, -10.538], [-3.84, 0.001, -8.281], [-9.619, 3.333, -8.252], [-1.919, 3.327, -8.244], [-7.69, 0.005, -8.219], [-5.755, 3.335, -8.208], [-1.929, 1.103, -7.468], [-5.75, 1.102, -7.462], [-7.692, -2.225, -7.461], [-3.832, 4.453, -7.46], [-9.618, 1.112, -7.463], [-7.693, -2.221, -5.104], [-3.846, 4.442, -5.104], [-5.77, 1.11, -5.104], [0.0, 4.442, -5.104], [-1.923, 1.11, -5.104], [-5.77, -1.11, -4.318], [-1.923, 5.552, -4.318], [-3.846, 2.221, -4.318], [-7.693, 2.221, -4.318], [0.0, 2.221, -4.318], [-5.77, -1.11, -1.963], [-1.923, 5.552, -1.963], [-3.846, 2.221, -1.963], [-7.693, 2.221, -1.963], [0.0, 2.221, -1.963], [-3.846, 0.0, -1.178], [0.0, 6.662, -1.178], [-1.923, 3.331, -1.178], [-5.77, 3.331, -1.178], [-7.693, 0.0, -1.178], [-3.846, 0.0, 1.178], [0.0, 6.662, 1.178], [-1.923, 3.331, 1.178], [-5.77, 3.331, 1.178], [-7.693, 0.0, 1.178], [-1.923, 1.11, 1.963], [-7.693, -2.221, 1.963], [0.0, 4.442, 1.963], [-3.846, 4.442, 1.963], [-5.77, 1.11, 1.963], [-1.923, 1.11, 4.318], [-7.693, -2.221, 4.318], [0.0, 4.442, 4.318], [-3.846, 4.442, 4.318], [-5.77, 1.11, 4.318], [0.0, 2.221, 5.104], [-5.77, -1.11, 5.104], [-7.693, 2.221, 5.104], [-1.923, 5.552, 5.104], [-3.846, 2.221, 5.104], [-7.698, 2.24, 7.451], [-5.756, -1.12, 7.458], [-0.021, 2.21, 7.46], [-1.936, 5.56, 7.471], [-3.838, 2.229, 7.471], [-7.696, -0.004, 8.149], [-0.015, 6.651, 8.253], [-5.761, 3.321, 8.246], [-1.918, 3.346, 8.277], [-3.856, 0.014, 8.274], [-7.705, 0.031, 10.459], [-5.757, 3.361, 10.599], [-0.033, 0.019, 10.613], [-1.896, 3.409, 10.65], [-3.891, 0.078, 10.644], [-7.703, -2.18, 11.276], [-1.946, 1.157, 11.512], [-3.847, 4.49, 11.507], [-9.51, 1.144, 11.518], [-5.891, 1.156, 11.499], [-7.677, -0.286, 13.43], [-7.718, 2.945, 13.739], [-1.583, 3.344, 13.682], [-4.19, 0.075, 13.664], [-4.616, 3.352, 13.918], [-1.172, -0.038, 13.92], [-6.145, -1.756, 15.983], [-9.255, -1.762, 15.942], [-9.265, 1.354, 16.018], [-6.125, 1.381, 15.989], [-2.87, 1.545, 16.136], [-2.904, 4.898, 16.101], [-4.52, 3.201, 18.298], [-1.274, -0.138, 18.31], [-7.7, -0.167, 18.385], [-4.508, -0.157, 18.381], [-1.284, 3.178, 18.368], [-7.715, 3.137, 18.322], [-2.905, 1.533, 20.623], [-9.316, 1.541, 20.635], [-6.085, -1.852, 20.64], [-6.114, 1.521, 20.66], [-2.894, 4.866, 20.635], [-9.299, -1.819, 20.642], [-4.515, 3.188, 23.1], [-1.256, -0.125, 22.982], [-7.726, -0.127, 22.973], [-4.472, -0.126, 22.89], [-1.331, 3.212, 22.855], [-7.697, 3.207, 22.942]]}}], "notes_on_the_results": {"notes": ["the search could add or remove atoms at the chemical potentials given, as if from a reservoir, and the interface energy includes what that gained; had the two crystals been their only source, with pure elements left over, the same cells would give 1.12 J/m², or less if those elements reacted in turn"]}, "run_times": ["structure search with the learned potential PET-MAD, 2 runs (72 to 121 atoms): 291 to 754 s each on 16 vCPUs (AMD EPYC).", "r²SCAN relaxation in our DFT code, 2 runs (72 to 121 atoms): 39 to 67 s each on 16 vCPUs (AMD EPYC).", "r²SCAN single point in our DFT code (72 atoms): 148 s on 16 vCPUs (AMD EPYC).", "r²SCAN single point in our DFT code (121 atoms): 113 s on 16 vCPUs (AMD EPYC)."]}